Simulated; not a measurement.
{"material": "amorphous SmYO₃ on GaN", "family": "amorphous insulators on GaN and silicon carbide", "design": {"channel": "GaN", "host": "Sm", "guest": "Y", "share": 0.5, "nitrogen": 0}, "what": "one periodic stack of partly crystallised SmYO₃ and GaN(0001), with two interfaces", "formula": "Ga120Sm20Y20H18N120O69", "method": "Quenched from the melt with the learned potential PET-MAD, and partly relaxed in r²SCAN (our DFT code) with the channel's inner planes held. The barriers use this stack's line-up, HSE06 edges for the channel, and dielectric-dependent PBE0 edges for the vibrating glass. The channel is two mirrored halves, whose backs are capped with hydrogen and face each other across a gap.", "check_against_measurements": {"summary": "Barriers for holes were compared with 18 photoemission values from three groups, mostly of simple oxides on GaN. A change of insulator within one group's values was 0.63 eV off, against 1.03 eV for predicting no change, but among the metal oxides alone it was hardly better than predicting no change. Barriers for electrons failed the same check (1.6 eV off, no better than no change), and oxynitrides, the interface's own dipole and the other properties are unchecked.", "properties": {"barrier for holes": {"bar": "missed, with an error in a change of 0.63 eV, where 0.5 was allowed and predicting no change gives 1.03", "least_change_taken_as_resolved": "0.65 eV"}}, "failed": {"barrier for electrons": "an error in a change of 1.63 eV, against a bar of 0.50 and 1.60 for predicting no change"}}, "known_limit": "Against 12 measured cases on GaN and SiC, ten of this method's conduction edges were within about 0.8 eV, as often high as low. MgO's was about 3 eV too low, and that of an oxide of Al and Ti 1.5 eV too high. So a change in the barrier for electrons between insulators was no better than predicting none. Where our DFT code holds a lanthanide's 4f shell in the core, it uses pslibrary's PAW files with an added f projector. That projector was set by agreement with VASP, so a repeat in VASP isn't wholly independent.", "caveats": ["The learned potential treated Sm as Y. DFT has Sm with its 4f shell in the core, so the edges leave out any 4f levels.", "By our own rule, a cell is partly crystallised if its cations' strongest Bragg peak is over half a perfect crystal's. Glassy ones have 0.15 to 0.4 of it, and some lie between.", "The hybrid's gaps of these glasses can miss those of real films by about 2 eV either way. Silica's is 9.9 eV against a measured 8.9 (Afanas'ev and Stesmans, 2000), and MgO's barriers on GaN are 2.3 eV for holes and 0.1 for electrons, against a measured 1.2 and 2.8 (Supardan and colleagues, 2019)."], "quench_ps": 13.8, "partly_crystallised": true, "strongest_bragg_peak_of_the_cations": 0.551, "barriers_ev": {"electrons": 1.137, "holes": 1.133}, "r2scan_gap_at_one_k_point_ev": 2.177, "largest_force_left_ev_angstrom": 0.342, "structure_from_learned_potential": {"lattice_angstrom": [[9.567, 5.524, 0.0], [-9.567, 5.524, 0.0], [0.0, 0.0, 45.902]], "sites_fractional": [["Ga", 0.9953, 0.4888, 0.6136], ["Ga", 0.1678, 0.8349, 0.6129], ["Ga", 0.9961, 0.0037, 0.6106], ["Ga", 0.1746, 0.3382, 0.6101], ["Ga", 0.3349, 0.6745, 0.6103], ["Ga", 0.3293, 0.162, 0.6108], ["Ga", 0.4965, 0.501, 0.6123], ["Ga", 0.665, 0.8287, 0.6106], ["Ga", 0.5068, 0.0055, 0.6129], ["Ga", 0.6628, 0.3421, 0.6107], ["Ga", 0.842, 0.6696, 0.6114], ["Ga", 0.8326, 0.1642, 0.609], ["N", 0.1596, 0.6629, 0.5988], ["N", 0.3362, 0.9976, 0.598], ["N", 0.1661, 0.1674, 0.5968], ["N", 0.3369, 0.508, 0.5967], ["N", 0.5037, 0.8392, 0.5971], ["N", 0.4933, 0.3335, 0.5972], ["N", 0.669, 0.662, 0.5978], ["N", 0.8284, 0.9965, 0.5959], ["N", 0.6679, 0.1742, 0.5978], ["N", 0.8362, 0.5003, 0.5977], ["N", 0.0041, 0.8391, 0.5978], ["N", 0.0026, 0.3311, 0.5972], ["Ga", 0.1649, 0.6659, 0.5555], ["Ga", 0.3338, 0.9992, 0.5552], ["Ga", 0.1666, 0.1667, 0.5545], ["Ga", 0.3344, 0.5013, 0.5544], ["Ga", 0.5009, 0.8347, 0.5547], ["Ga", 0.4989, 0.3335, 0.5547], ["Ga", 0.6669, 0.6655, 0.5551], ["Ga", 0.8327, 0.9992, 0.554], ["Ga", 0.6661, 0.1674, 0.5549], ["Ga", 0.8342, 0.5, 0.555], ["Ga", 0.0009, 0.8342, 0.555], ["Ga", 0.0007, 0.3338, 0.5546], ["N", 0.0, 0.5, 0.5407], ["N", 0.1667, 0.8333, 0.5407], ["N", 0.0, 0.0, 0.5407], ["N", 0.1667, 0.3333, 0.5407], ["N", 0.3333, 0.6667, 0.5407], ["N", 0.3333, 0.1667, 0.5407], ["N", 0.5, 0.5, 0.5407], ["N", 0.6667, 0.8333, 0.5407], ["N", 0.5, 0.0, 0.5407], ["N", 0.6667, 0.3333, 0.5407], ["N", 0.8333, 0.6667, 0.5407], ["N", 0.8333, 0.1667, 0.5407], ["Ga", 0.0, 0.5, 0.4981], ["Ga", 0.1667, 0.8333, 0.4981], ["Ga", 0.0, 0.0, 0.4981], ["Ga", 0.1667, 0.3333, 0.4981], ["Ga", 0.3333, 0.6667, 0.4981], ["Ga", 0.3333, 0.1667, 0.4981], ["Ga", 0.5, 0.5, 0.4981], ["Ga", 0.6667, 0.8333, 0.4981], ["Ga", 0.5, 0.0, 0.4981], ["Ga", 0.6667, 0.3333, 0.4981], ["Ga", 0.8333, 0.6667, 0.4981], ["Ga", 0.8333, 0.1667, 0.4981], ["N", 0.1667, 0.6667, 0.4841], ["N", 0.3333, 1.0, 0.4841], ["N", 0.1667, 0.1667, 0.4841], ["N", 0.3333, 0.5, 0.4841], ["N", 0.5, 0.8333, 0.4841], ["N", 0.5, 0.3333, 0.4841], ["N", 0.6667, 0.6667, 0.4841], ["N", 0.8333, 1.0, 0.4841], ["N", 0.6667, 0.1667, 0.4841], ["N", 0.8333, 0.5, 0.4841], ["N", 0.0, 0.8333, 0.4841], ["N", 1.0, 0.3333, 0.4841], ["Ga", 0.1667, 0.6667, 0.4415], ["Ga", 0.3333, 1.0, 0.4415], ["Ga", 0.1667, 0.1667, 0.4415], ["Ga", 0.3333, 0.5, 0.4415], ["Ga", 0.5, 0.8333, 0.4415], ["Ga", 0.5, 0.3333, 0.4415], ["Ga", 0.6667, 0.6667, 0.4415], ["Ga", 0.8333, 1.0, 0.4415], ["Ga", 0.6667, 0.1667, 0.4415], ["Ga", 0.8333, 0.5, 0.4415], ["Ga", 0.0, 0.8333, 0.4415], ["Ga", 1.0, 0.3333, 0.4415], ["N", 0.0, 0.5, 0.4276], ["N", 0.1667, 0.8333, 0.4276], ["N", 0.0, 0.0, 0.4276], ["N", 0.1667, 0.3333, 0.4276], ["N", 0.3333, 0.6667, 0.4276], ["N", 0.3333, 0.1667, 0.4276], ["N", 0.5, 0.5, 0.4276], ["N", 0.6667, 0.8333, 0.4276], ["N", 0.5, 0.0, 0.4276], ["N", 0.6667, 0.3333, 0.4276], ["N", 0.8333, 0.6667, 0.4276], ["N", 0.8333, 0.1667, 0.4276], ["Ga", 0.0, 0.5, 0.3849], ["Ga", 0.1667, 0.8333, 0.3849], ["Ga", 0.0, 0.0, 0.3849], ["Ga", 0.1667, 0.3333, 0.3849], ["Ga", 0.3333, 0.6667, 0.3849], ["Ga", 0.3333, 0.1667, 0.3849], ["Ga", 0.5, 0.5, 0.3849], ["Ga", 0.6667, 0.8333, 0.3849], ["Ga", 0.5, 0.0, 0.3849], ["Ga", 0.6667, 0.3333, 0.3849], ["Ga", 0.8333, 0.6667, 0.3849], ["Ga", 0.8333, 0.1667, 0.3849], ["N", 0.1667, 0.6667, 0.371], ["N", 0.3333, 1.0, 0.371], ["N", 0.1667, 0.1667, 0.371], ["N", 0.3333, 0.5, 0.371], ["N", 0.5, 0.8333, 0.371], ["N", 0.5, 0.3333, 0.371], ["N", 0.6667, 0.6667, 0.371], ["N", 0.8333, 1.0, 0.371], ["N", 0.6667, 0.1667, 0.371], ["N", 0.8333, 0.5, 0.371], ["N", 0.0, 0.8333, 0.371], ["N", 1.0, 0.3333, 0.371], ["H", 0.3333, 1.0, 0.3488], ["H", 0.1667, 0.1667, 0.3488], ["H", 0.3333, 0.5, 0.3488], ["H", 0.5, 0.8333, 0.3488], ["H", 0.6667, 0.6667, 0.3488], ["H", 0.6667, 0.1667, 0.3488], ["H", 0.8333, 0.5, 0.3488], ["H", 0.0, 0.8333, 0.3488], ["H", 1.0, 0.3333, 0.3488], ["Ga", 0.0094, 0.5023, 0.9996], ["Ga", 0.1681, 0.8337, 0.0071], ["Ga", 0.9994, 0.0032, 0.9959], ["Ga", 0.1653, 0.3307, 0.9969], ["Ga", 0.3406, 0.6722, 0.9996], ["Ga", 0.3277, 0.1597, 0.9982], ["Ga", 0.5006, 0.4988, 0.007], ["Ga", 0.6698, 0.8341, 0.9991], ["Ga", 0.5037, 0.9984, 0.0009], ["Ga", 0.6646, 0.3313, 0.0001], ["Ga", 0.8364, 0.6582, 0.998], ["Ga", 0.8321, 0.1753, 1.0], ["N", 0.1732, 0.6696, 0.015], ["N", 0.3356, 0.9998, 0.0148], ["N", 0.165, 0.1652, 0.0125], ["N", 0.3322, 0.499, 0.0132], ["N", 0.5053, 0.8331, 0.0149], ["N", 0.4938, 0.328, 0.0141], ["N", 0.6716, 0.6651, 0.0135], ["N", 0.8353, 0.004, 0.0125], ["N", 0.6639, 0.1669, 0.0153], ["N", 0.8372, 0.4962, 0.0138], ["N", 0.9987, 0.8343, 0.0122], ["N", 0.0059, 0.336, 0.0143], ["Ga", 0.1672, 0.6653, 0.0575], ["Ga", 0.3354, 0.0017, 0.0574], ["Ga", 0.166, 0.1666, 0.0553], ["Ga", 0.3308, 0.4991, 0.0567], ["Ga", 0.501, 0.8335, 0.0567], ["Ga", 0.4992, 0.3308, 0.0571], ["Ga", 0.6689, 0.6684, 0.0568], ["Ga", 0.8342, 0.0013, 0.0554], ["Ga", 0.667, 0.1668, 0.0569], ["Ga", 0.8341, 0.4993, 0.0561], ["Ga", 0.9981, 0.8342, 0.0563], ["Ga", 0.0009, 0.3334, 0.0562], ["N", 0.0, 0.5, 0.0705], ["N", 0.1667, 0.8333, 0.0705], ["N", 0.0, 0.0, 0.0705], ["N", 0.1667, 0.3333, 0.0705], ["N", 0.3333, 0.6667, 0.0705], ["N", 0.3333, 0.1667, 0.0705], ["N", 0.5, 0.5, 0.0705], ["N", 0.6667, 0.8333, 0.0705], ["N", 0.5, 0.0, 0.0705], ["N", 0.6667, 0.3333, 0.0705], ["N", 0.8333, 0.6667, 0.0705], ["N", 0.8333, 0.1667, 0.0705], ["Ga", 0.0, 0.5, 0.1132], ["Ga", 0.1667, 0.8333, 0.1132], ["Ga", 0.0, 0.0, 0.1132], ["Ga", 0.1667, 0.3333, 0.1132], ["Ga", 0.3333, 0.6667, 0.1132], ["Ga", 0.3333, 0.1667, 0.1132], ["Ga", 0.5, 0.5, 0.1132], ["Ga", 0.6667, 0.8333, 0.1132], ["Ga", 0.5, 0.0, 0.1132], ["Ga", 0.6667, 0.3333, 0.1132], ["Ga", 0.8333, 0.6667, 0.1132], ["Ga", 0.8333, 0.1667, 0.1132], ["N", 0.1667, 0.6667, 0.1271], ["N", 0.3333, 1.0, 0.1271], ["N", 0.1667, 0.1667, 0.1271], ["N", 0.3333, 0.5, 0.1271], ["N", 0.5, 0.8333, 0.1271], ["N", 0.5, 0.3333, 0.1271], ["N", 0.6667, 0.6667, 0.1271], ["N", 0.8333, 1.0, 0.1271], ["N", 0.6667, 0.1667, 0.1271], ["N", 0.8333, 0.5, 0.1271], ["N", 0.0, 0.8333, 0.1271], ["N", 1.0, 0.3333, 0.1271], ["Ga", 0.1667, 0.6667, 0.1697], ["Ga", 0.3333, 1.0, 0.1697], ["Ga", 0.1667, 0.1667, 0.1697], ["Ga", 0.3333, 0.5, 0.1697], ["Ga", 0.5, 0.8333, 0.1697], ["Ga", 0.5, 0.3333, 0.1697], ["Ga", 0.6667, 0.6667, 0.1697], ["Ga", 0.8333, 1.0, 0.1697], ["Ga", 0.6667, 0.1667, 0.1697], ["Ga", 0.8333, 0.5, 0.1697], ["Ga", 0.0, 0.8333, 0.1697], ["Ga", 1.0, 0.3333, 0.1697], ["N", 0.0, 0.5, 0.1837], ["N", 0.1667, 0.8333, 0.1837], ["N", 0.0, 0.0, 0.1837], ["N", 0.1667, 0.3333, 0.1837], ["N", 0.3333, 0.6667, 0.1837], ["N", 0.3333, 0.1667, 0.1837], ["N", 0.5, 0.5, 0.1837], ["N", 0.6667, 0.8333, 0.1837], ["N", 0.5, 0.0, 0.1837], ["N", 0.6667, 0.3333, 0.1837], ["N", 0.8333, 0.6667, 0.1837], ["N", 0.8333, 0.1667, 0.1837], ["Ga", 0.0, 0.5, 0.2263], ["Ga", 0.1667, 0.8333, 0.2263], ["Ga", 0.0, 0.0, 0.2263], ["Ga", 0.1667, 0.3333, 0.2263], ["Ga", 0.3333, 0.6667, 0.2263], ["Ga", 0.3333, 0.1667, 0.2263], ["Ga", 0.5, 0.5, 0.2263], ["Ga", 0.6667, 0.8333, 0.2263], ["Ga", 0.5, 0.0, 0.2263], ["Ga", 0.6667, 0.3333, 0.2263], ["Ga", 0.8333, 0.6667, 0.2263], ["Ga", 0.8333, 0.1667, 0.2263], ["N", 0.1667, 0.6667, 0.2403], ["N", 0.3333, 1.0, 0.2403], ["N", 0.1667, 0.1667, 0.2403], ["N", 0.3333, 0.5, 0.2403], ["N", 0.5, 0.8333, 0.2403], ["N", 0.5, 0.3333, 0.2403], ["N", 0.6667, 0.6667, 0.2403], ["N", 0.8333, 1.0, 0.2403], ["N", 0.6667, 0.1667, 0.2403], ["N", 0.8333, 0.5, 0.2403], ["N", 0.0, 0.8333, 0.2403], ["N", 1.0, 0.3333, 0.2403], ["H", 0.3333, 1.0, 0.2625], ["H", 0.1667, 0.1667, 0.2625], ["H", 0.3333, 0.5, 0.2625], ["H", 0.5, 0.8333, 0.2625], ["H", 0.6667, 0.6667, 0.2625], ["H", 0.6667, 0.1667, 0.2625], ["H", 0.8333, 0.5, 0.2625], ["H", 0.0, 0.8333, 0.2625], ["H", 1.0, 0.3333, 0.2625], ["Y", 0.3114, 0.0508, 0.7431], ["O", 0.7861, 0.7586, 0.8551], ["O", 0.8881, 0.5419, 0.719], ["Y", 0.0157, 0.6346, 0.6785], ["O", 0.5795, 0.6823, 0.8024], ["O", 0.8705, 0.6731, 0.6517], ["O", 0.1332, 0.8716, 0.7129], ["O", 0.3064, 0.1132, 0.9597], ["O", 0.3441, 0.7067, 0.6497], ["O", 0.2472, 0.2292, 0.8191], ["Y", 0.3349, 0.8153, 0.865], ["Sm", 0.3289, 0.5537, 0.6792], ["O", 0.208, 0.6643, 0.7013], ["O", 0.9982, 0.0839, 0.7049], ["Y", 0.155, 0.9871, 0.8104], ["O", 0.9983, 0.3735, 0.9111], ["Sm", 0.9709, 0.3865, 0.7402], ["Sm", 0.7892, 0.9714, 0.6788], ["O", 0.8273, 0.1535, 0.6493], ["O", 0.6801, 0.9163, 0.7593], ["O", 0.5328, 0.0282, 0.6539], ["O", 0.4851, 0.5026, 0.6536], ["Sm", 0.5605, 0.8768, 0.8062], ["O", 0.6857, 0.2622, 0.908], ["Y", 0.3567, 0.8691, 0.6796], ["Y", 0.7041, 0.2289, 0.6726], ["O", 0.8663, 0.164, 0.852], ["O", 0.3709, 0.5141, 0.7625], ["O", 0.1514, 0.3845, 0.85], ["Sm", 0.499, 0.153, 0.9345], ["O", 0.5948, 0.0832, 0.7922], ["O", 0.5751, 0.8871, 0.8533], ["Sm", 0.6093, 0.6941, 0.7432], ["O", 0.8344, 0.2252, 0.9621], ["O", 0.0153, 0.2369, 0.7653], ["Y", 0.8951, 0.9876, 0.868], ["O", 0.951, 0.4027, 0.8141], ["O", 0.3807, 0.6751, 0.8972], ["Sm", 0.6643, 0.101, 0.8759], ["O", 0.1316, 0.0638, 0.7626], ["Sm", 0.9441, 0.1689, 0.9325], ["O", 0.6834, 0.2922, 0.8513], ["Y", 0.0293, 0.2353, 0.815], ["O", 0.6726, 0.8207, 0.9597], ["Y", 0.6377, 0.0819, 0.7442], ["Y", 0.7898, 0.715, 0.808], ["Sm", 0.7243, 0.3065, 0.8057], ["O", 0.1529, 0.3977, 0.7117], ["O", 0.759, 0.9873, 0.9055], ["Y", 0.9867, 0.7355, 0.8671], ["O", 0.462, 0.974, 0.9007], ["O", 0.9596, 0.9956, 0.8195], ["Sm", 0.2023, 0.5192, 0.9325], ["O", 0.6744, 0.4806, 0.7913], ["O", 0.2028, 0.9234, 0.8542], ["Y", 0.0164, 0.7359, 0.7489], ["O", 0.3132, 0.1442, 0.6506], ["O", 0.4681, 0.7059, 0.7119], ["O", 0.9796, 0.0225, 0.6503], ["O", 0.573, 0.5042, 0.712], ["O", 0.809, 0.173, 0.7083], ["Sm", 0.5201, 0.8458, 0.9321], ["Sm", 0.2741, 0.2931, 0.8651], ["Sm", 0.169, 0.057, 0.9211], ["O", 0.4278, 0.2774, 0.7633], ["Y", 0.231, 0.2939, 0.7438], ["O", 0.116, 0.6337, 0.8599], ["O", 0.9896, 0.7276, 0.8159], ["O", 0.2096, 0.8721, 0.7753], ["O", 0.1712, 0.8407, 0.6541], ["O", 0.8594, 0.5346, 0.8911], ["Sm", 0.9653, 0.4057, 0.8658], ["O", 0.0493, 0.5364, 0.9607], ["Sm", 0.1208, 0.6333, 0.8099], ["O", 0.9932, 0.0073, 0.9553], ["Sm", 0.6453, 0.3995, 0.7417], ["O", 0.5045, 0.9915, 0.9615], ["O", 0.6451, 0.3621, 0.651], ["Sm", 0.1312, 0.013, 0.6791], ["O", 0.6302, 0.607, 0.9046], ["Y", 0.624, 0.4062, 0.8831], ["O", 0.7645, 0.3042, 0.758], ["O", 0.4889, 0.4596, 0.8507], ["Sm", 0.456, 0.3092, 0.6787], ["Sm", 0.0245, 0.2625, 0.6756], ["O", 0.6664, 0.8044, 0.6502], ["O", 0.9856, 0.8724, 0.9016], ["Y", 0.9191, 0.0001, 0.7483], ["Y", 0.4521, 0.4354, 0.8], ["O", 0.3914, 0.2311, 0.8995], ["O", 0.4222, 0.9312, 0.7285], ["O", 0.9729, 0.4464, 0.6548], ["O", 0.1606, 0.3305, 0.9567], ["Y", 0.3119, 0.7009, 0.7427], ["O", 0.3576, 0.6801, 0.9603], ["O", 0.8457, 0.6409, 0.9588], ["O", 0.2018, 0.3628, 0.65], ["O", 0.7688, 0.8096, 0.7083], ["Y", 0.8001, 0.7675, 0.9313], ["Y", 0.5568, 0.6714, 0.8683], ["O", 0.5661, 0.223, 0.7099], ["O", 0.0843, 0.1546, 0.8939], ["O", 0.2833, 0.1859, 0.7087], ["O", 0.8473, 0.7751, 0.7623], ["Y", 0.6902, 0.6454, 0.6746], ["Sm", 0.847, 0.434, 0.937], ["O", 0.3434, 0.7594, 0.8167], ["O", 0.0986, 0.5862, 0.7621], ["O", 0.6421, 0.3361, 0.9612]]}, "structure_after_r2scan": {"lattice_angstrom": [[9.567, 5.524, 0.0], [-9.567, 5.524, 0.0], [0.0, 0.0, 45.902]], "sites_fractional": [["Ga", 0.9935, 0.4862, 0.6131], ["Ga", 0.1686, 0.8326, 0.6128], ["Ga", 0.9984, 0.007, 0.6089], ["Ga", 0.1782, 0.337, 0.6106], ["Ga", 0.3348, 0.6729, 0.611], ["Ga", 0.3269, 0.1561, 0.6094], ["Ga", 0.4981, 0.5027, 0.6102], ["Ga", 0.6678, 0.8282, 0.6102], ["Ga", 0.5064, 0.0025, 0.6136], ["Ga", 0.6626, 0.3438, 0.6102], ["Ga", 0.845, 0.6718, 0.6103], ["Ga", 0.8297, 0.16, 0.6097], ["N", 0.1592, 0.6604, 0.5987], ["N", 0.3374, 0.9935, 0.5975], ["N", 0.1693, 0.169, 0.5955], ["N", 0.336, 0.5081, 0.5962], ["N", 0.5045, 0.8375, 0.5975], ["N", 0.4916, 0.3311, 0.5969], ["N", 0.6718, 0.6626, 0.5967], ["N", 0.8279, 0.9959, 0.5952], ["N", 0.6664, 0.1736, 0.5983], ["N", 0.8364, 0.5003, 0.5971], ["N", 0.0074, 0.8413, 0.5973], ["N", 0.0024, 0.3275, 0.598], ["Ga", 0.1651, 0.6655, 0.5556], ["Ga", 0.3341, 0.9984, 0.5551], ["Ga", 0.167, 0.1674, 0.5539], ["Ga", 0.3337, 0.5013, 0.5543], ["Ga", 0.5008, 0.8344, 0.5551], ["Ga", 0.4986, 0.3331, 0.5545], ["Ga", 0.6675, 0.6661, 0.5545], ["Ga", 0.8324, 0.9992, 0.5537], ["Ga", 0.6658, 0.1672, 0.5552], ["Ga", 0.8343, 0.5001, 0.5547], ["Ga", 0.0016, 0.8347, 0.5548], ["Ga", 0.0008, 0.3331, 0.5551], ["N", 0.0, 0.5, 0.5407], ["N", 0.1667, 0.8333, 0.5407], ["N", 0.0, 0.0, 0.5407], ["N", 0.1667, 0.3333, 0.5407], ["N", 0.3333, 0.6667, 0.5407], ["N", 0.3333, 0.1667, 0.5407], ["N", 0.5, 0.5, 0.5407], ["N", 0.6667, 0.8333, 0.5407], ["N", 0.5, 0.0, 0.5407], ["N", 0.6667, 0.3333, 0.5407], ["N", 0.8333, 0.6667, 0.5407], ["N", 0.8333, 0.1667, 0.5407], ["Ga", 0.0, 0.5, 0.4981], ["Ga", 0.1667, 0.8333, 0.4981], ["Ga", 0.0, 0.0, 0.4981], ["Ga", 0.1667, 0.3333, 0.4981], ["Ga", 0.3333, 0.6667, 0.4981], ["Ga", 0.3333, 0.1667, 0.4981], ["Ga", 0.5, 0.5, 0.4981], ["Ga", 0.6667, 0.8333, 0.4981], ["Ga", 0.5, 0.0, 0.4981], ["Ga", 0.6667, 0.3333, 0.4981], ["Ga", 0.8333, 0.6667, 0.4981], ["Ga", 0.8333, 0.1667, 0.4981], ["N", 0.1667, 0.6667, 0.4841], ["N", 0.3333, 1.0, 0.4841], ["N", 0.1667, 0.1667, 0.4841], ["N", 0.3333, 0.5, 0.4841], ["N", 0.5, 0.8333, 0.4841], ["N", 0.5, 0.3333, 0.4841], ["N", 0.6667, 0.6667, 0.4841], ["N", 0.8333, 1.0, 0.4841], ["N", 0.6667, 0.1667, 0.4841], ["N", 0.8333, 0.5, 0.4841], ["N", 0.0, 0.8333, 0.4841], ["N", 1.0, 0.3333, 0.4841], ["Ga", 0.1667, 0.6667, 0.4415], ["Ga", 0.3333, 1.0, 0.4415], ["Ga", 0.1667, 0.1667, 0.4415], ["Ga", 0.3333, 0.5, 0.4415], ["Ga", 0.5, 0.8333, 0.4415], ["Ga", 0.5, 0.3333, 0.4415], ["Ga", 0.6667, 0.6667, 0.4415], ["Ga", 0.8333, 1.0, 0.4415], ["Ga", 0.6667, 0.1667, 0.4415], ["Ga", 0.8333, 0.5, 0.4415], ["Ga", 0.0, 0.8333, 0.4415], ["Ga", 1.0, 0.3333, 0.4415], ["N", 0.0, 0.5, 0.4276], ["N", 0.1667, 0.8333, 0.4276], ["N", 0.0, 0.0, 0.4276], ["N", 0.1667, 0.3333, 0.4276], ["N", 0.3333, 0.6667, 0.4276], ["N", 0.3333, 0.1667, 0.4276], ["N", 0.5, 0.5, 0.4276], ["N", 0.6667, 0.8333, 0.4276], ["N", 0.5, 0.0, 0.4276], ["N", 0.6667, 0.3333, 0.4276], ["N", 0.8333, 0.6667, 0.4276], ["N", 0.8333, 0.1667, 0.4276], ["Ga", 0.0, 0.5, 0.3849], ["Ga", 0.1667, 0.8333, 0.3849], ["Ga", 0.0, 0.0, 0.3849], ["Ga", 0.1667, 0.3333, 0.3849], ["Ga", 0.3333, 0.6667, 0.3849], ["Ga", 0.3333, 0.1667, 0.3849], ["Ga", 0.5, 0.5, 0.3849], ["Ga", 0.6667, 0.8333, 0.3849], ["Ga", 0.5, 0.0, 0.3849], ["Ga", 0.6667, 0.3333, 0.3849], ["Ga", 0.8333, 0.6667, 0.3849], ["Ga", 0.8333, 0.1667, 0.3849], ["N", 0.1667, 0.6667, 0.371], ["N", 0.3333, 1.0, 0.371], ["N", 0.1667, 0.1667, 0.371], ["N", 0.3333, 0.5, 0.371], ["N", 0.5, 0.8333, 0.371], ["N", 0.5, 0.3333, 0.371], ["N", 0.6667, 0.6667, 0.371], ["N", 0.8333, 1.0, 0.371], ["N", 0.6667, 0.1667, 0.371], ["N", 0.8333, 0.5, 0.371], ["N", 0.0, 0.8333, 0.371], ["N", 1.0, 0.3333, 0.371], ["H", 0.3333, 1.0, 0.3488], ["H", 0.1667, 0.1667, 0.3488], ["H", 0.3333, 0.5, 0.3488], ["H", 0.5, 0.8333, 0.3488], ["H", 0.6667, 0.6667, 0.3488], ["H", 0.6667, 0.1667, 0.3488], ["H", 0.8333, 0.5, 0.3488], ["H", 0.0, 0.8333, 0.3488], ["H", 1.0, 0.3333, 0.3488], ["Ga", 0.0101, 0.5042, 0.9999], ["Ga", 0.1678, 0.8349, 0.0069], ["Ga", 0.9986, 0.0036, 0.9961], ["Ga", 0.1639, 0.33, 0.9974], ["Ga", 0.3399, 0.6719, 0.9999], ["Ga", 0.3254, 0.1608, 0.9994], ["Ga", 0.5001, 0.4993, 0.0066], ["Ga", 0.6696, 0.8365, 0.9993], ["Ga", 0.5019, 0.9987, 0.0015], ["Ga", 0.6633, 0.3327, 0.0009], ["Ga", 0.8358, 0.6613, 0.9985], ["Ga", 0.8301, 0.1777, 0.0008], ["N", 0.1738, 0.6714, 0.0152], ["N", 0.3346, 0.0006, 0.0152], ["N", 0.1626, 0.1651, 0.0132], ["N", 0.3315, 0.4987, 0.0133], ["N", 0.5046, 0.8337, 0.015], ["N", 0.4924, 0.3289, 0.0148], ["N", 0.6704, 0.6666, 0.0135], ["N", 0.8351, 0.0066, 0.0127], ["N", 0.6616, 0.1678, 0.0158], ["N", 0.8374, 0.4984, 0.0139], ["N", 0.9988, 0.8356, 0.0127], ["N", 0.0054, 0.3374, 0.0145], ["Ga", 0.1674, 0.6659, 0.0575], ["Ga", 0.3352, 0.0016, 0.0575], ["Ga", 0.1654, 0.1665, 0.0556], ["Ga", 0.3307, 0.499, 0.0566], ["Ga", 0.5009, 0.8335, 0.0567], ["Ga", 0.4989, 0.3311, 0.0573], ["Ga", 0.6686, 0.6684, 0.0567], ["Ga", 0.8342, 0.0017, 0.0554], ["Ga", 0.6665, 0.1668, 0.0572], ["Ga", 0.8343, 0.4996, 0.0561], ["Ga", 0.9982, 0.8345, 0.0563], ["Ga", 0.001, 0.3337, 0.0563], ["N", 0.0, 0.5, 0.0705], ["N", 0.1667, 0.8333, 0.0705], ["N", 0.0, 0.0, 0.0705], ["N", 0.1667, 0.3333, 0.0705], ["N", 0.3333, 0.6667, 0.0705], ["N", 0.3333, 0.1667, 0.0705], ["N", 0.5, 0.5, 0.0705], ["N", 0.6667, 0.8333, 0.0705], ["N", 0.5, 0.0, 0.0705], ["N", 0.6667, 0.3333, 0.0705], ["N", 0.8333, 0.6667, 0.0705], ["N", 0.8333, 0.1667, 0.0705], ["Ga", 0.0, 0.5, 0.1132], ["Ga", 0.1667, 0.8333, 0.1132], ["Ga", 0.0, 0.0, 0.1132], ["Ga", 0.1667, 0.3333, 0.1132], ["Ga", 0.3333, 0.6667, 0.1132], ["Ga", 0.3333, 0.1667, 0.1132], ["Ga", 0.5, 0.5, 0.1132], ["Ga", 0.6667, 0.8333, 0.1132], ["Ga", 0.5, 0.0, 0.1132], ["Ga", 0.6667, 0.3333, 0.1132], ["Ga", 0.8333, 0.6667, 0.1132], ["Ga", 0.8333, 0.1667, 0.1132], ["N", 0.1667, 0.6667, 0.1271], ["N", 0.3333, 1.0, 0.1271], ["N", 0.1667, 0.1667, 0.1271], ["N", 0.3333, 0.5, 0.1271], ["N", 0.5, 0.8333, 0.1271], ["N", 0.5, 0.3333, 0.1271], ["N", 0.6667, 0.6667, 0.1271], ["N", 0.8333, 1.0, 0.1271], ["N", 0.6667, 0.1667, 0.1271], ["N", 0.8333, 0.5, 0.1271], ["N", 0.0, 0.8333, 0.1271], ["N", 1.0, 0.3333, 0.1271], ["Ga", 0.1667, 0.6667, 0.1697], ["Ga", 0.3333, 1.0, 0.1697], ["Ga", 0.1667, 0.1667, 0.1697], ["Ga", 0.3333, 0.5, 0.1697], ["Ga", 0.5, 0.8333, 0.1697], ["Ga", 0.5, 0.3333, 0.1697], ["Ga", 0.6667, 0.6667, 0.1697], ["Ga", 0.8333, 1.0, 0.1697], ["Ga", 0.6667, 0.1667, 0.1697], ["Ga", 0.8333, 0.5, 0.1697], ["Ga", 0.0, 0.8333, 0.1697], ["Ga", 1.0, 0.3333, 0.1697], ["N", 0.0, 0.5, 0.1837], ["N", 0.1667, 0.8333, 0.1837], ["N", 0.0, 0.0, 0.1837], ["N", 0.1667, 0.3333, 0.1837], ["N", 0.3333, 0.6667, 0.1837], ["N", 0.3333, 0.1667, 0.1837], ["N", 0.5, 0.5, 0.1837], ["N", 0.6667, 0.8333, 0.1837], ["N", 0.5, 0.0, 0.1837], ["N", 0.6667, 0.3333, 0.1837], ["N", 0.8333, 0.6667, 0.1837], ["N", 0.8333, 0.1667, 0.1837], ["Ga", 0.0, 0.5, 0.2263], ["Ga", 0.1667, 0.8333, 0.2263], ["Ga", 0.0, 0.0, 0.2263], ["Ga", 0.1667, 0.3333, 0.2263], ["Ga", 0.3333, 0.6667, 0.2263], ["Ga", 0.3333, 0.1667, 0.2263], ["Ga", 0.5, 0.5, 0.2263], ["Ga", 0.6667, 0.8333, 0.2263], ["Ga", 0.5, 0.0, 0.2263], ["Ga", 0.6667, 0.3333, 0.2263], ["Ga", 0.8333, 0.6667, 0.2263], ["Ga", 0.8333, 0.1667, 0.2263], ["N", 0.1667, 0.6667, 0.2403], ["N", 0.3333, 1.0, 0.2403], ["N", 0.1667, 0.1667, 0.2403], ["N", 0.3333, 0.5, 0.2403], ["N", 0.5, 0.8333, 0.2403], ["N", 0.5, 0.3333, 0.2403], ["N", 0.6667, 0.6667, 0.2403], ["N", 0.8333, 1.0, 0.2403], ["N", 0.6667, 0.1667, 0.2403], ["N", 0.8333, 0.5, 0.2403], ["N", 0.0, 0.8333, 0.2403], ["N", 1.0, 0.3333, 0.2403], ["H", 0.3333, 1.0, 0.2625], ["H", 0.1667, 0.1667, 0.2625], ["H", 0.3333, 0.5, 0.2625], ["H", 0.5, 0.8333, 0.2625], ["H", 0.6667, 0.6667, 0.2625], ["H", 0.6667, 0.1667, 0.2625], ["H", 0.8333, 0.5, 0.2625], ["H", 0.0, 0.8333, 0.2625], ["H", 1.0, 0.3333, 0.2625], ["Y", 0.2939, 0.05, 0.7426], ["O", 0.7708, 0.7691, 0.8551], ["O", 0.8668, 0.5539, 0.7147], ["Y", 0.0163, 0.6302, 0.6772], ["O", 0.5689, 0.6982, 0.7997], ["O", 0.8821, 0.6811, 0.6501], ["O", 0.129, 0.8621, 0.7138], ["O", 0.296, 0.1146, 0.9611], ["O", 0.3422, 0.7012, 0.6503], ["O", 0.2349, 0.2431, 0.8167], ["Y", 0.3214, 0.8203, 0.8652], ["Sm", 0.3391, 0.5511, 0.6818], ["O", 0.202, 0.6536, 0.7024], ["O", 0.9601, 0.0604, 0.7046], ["Y", 0.1487, 0.0077, 0.8095], ["O", 0.9855, 0.373, 0.9114], ["Sm", 0.9657, 0.3919, 0.7368], ["Sm", 0.7236, 0.9455, 0.6842], ["O", 0.8054, 0.1377, 0.6494], ["O", 0.6789, 0.9389, 0.7571], ["O", 0.5284, 0.0197, 0.6551], ["O", 0.4924, 0.5115, 0.6502], ["Sm", 0.5552, 0.8981, 0.8058], ["O", 0.6802, 0.2754, 0.9075], ["Y", 0.3551, 0.8631, 0.681], ["Y", 0.6985, 0.2334, 0.6717], ["O", 0.8533, 0.1654, 0.85], ["O", 0.3574, 0.535, 0.7595], ["O", 0.1388, 0.3969, 0.8487], ["Sm", 0.4927, 0.1596, 0.9358], ["O", 0.583, 0.1059, 0.7914], ["O", 0.559, 0.8893, 0.8539], ["Sm", 0.6012, 0.7068, 0.7429], ["O", 0.8231, 0.2322, 0.9636], ["O", 0.0106, 0.2475, 0.7648], ["Y", 0.8856, 0.9952, 0.8676], ["O", 0.9398, 0.4081, 0.8126], ["O", 0.3684, 0.6778, 0.8956], ["Sm", 0.65, 0.1102, 0.8746], ["O", 0.125, 0.0754, 0.7625], ["Sm", 0.9285, 0.1639, 0.9335], ["O", 0.6787, 0.3127, 0.8513], ["Y", 0.0162, 0.2489, 0.8141], ["O", 0.6768, 0.831, 0.9599], ["Y", 0.6261, 0.1, 0.7436], ["Y", 0.7842, 0.7451, 0.8074], ["Sm", 0.7129, 0.3363, 0.8038], ["O", 0.1466, 0.3856, 0.7099], ["O", 0.7473, 0.9901, 0.9044], ["Y", 0.9714, 0.7425, 0.8661], ["O", 0.4435, 0.9777, 0.9007], ["O", 0.9429, 0.994, 0.8179], ["Sm", 0.2002, 0.515, 0.9313], ["O", 0.6602, 0.5072, 0.7866], ["O", 0.187, 0.9319, 0.8527], ["Y", 0.9936, 0.7364, 0.7473], ["O", 0.3006, 0.1195, 0.6486], ["O", 0.488, 0.7645, 0.7083], ["O", 0.9944, 0.0492, 0.647], ["O", 0.524, 0.5041, 0.7083], ["O", 0.7958, 0.184, 0.7087], ["Sm", 0.5159, 0.8466, 0.9311], ["Sm", 0.2654, 0.305, 0.8638], ["Sm", 0.1659, 0.0607, 0.9199], ["O", 0.4148, 0.2908, 0.7625], ["Y", 0.2251, 0.2987, 0.7432], ["O", 0.1047, 0.6449, 0.861], ["O", 0.9514, 0.7074, 0.8178], ["O", 0.1841, 0.8732, 0.7766], ["O", 0.1714, 0.8292, 0.6537], ["O", 0.8471, 0.5504, 0.8924], ["Sm", 0.9453, 0.4136, 0.8658], ["O", 0.0536, 0.5434, 0.9614], ["Sm", 0.1088, 0.646, 0.8088], ["O", 0.9865, 0.0017, 0.9556], ["Sm", 0.6294, 0.4137, 0.7378], ["O", 0.4979, 0.9911, 0.9623], ["O", 0.6436, 0.3706, 0.6502], ["Sm", 0.1067, 0.9898, 0.6776], ["O", 0.6147, 0.6166, 0.9053], ["Y", 0.6139, 0.4187, 0.8837], ["O", 0.7553, 0.3218, 0.7558], ["O", 0.4851, 0.4733, 0.8487], ["Sm", 0.4294, 0.3016, 0.6746], ["Sm", 0.0141, 0.2408, 0.6728], ["O", 0.6785, 0.8014, 0.6491], ["O", 0.9706, 0.8798, 0.9], ["Y", 0.9127, 0.0172, 0.7495], ["Y", 0.4423, 0.4555, 0.7981], ["O", 0.3879, 0.2453, 0.8994], ["O", 0.4094, 0.9383, 0.7308], ["O", 0.9628, 0.4392, 0.6538], ["O", 0.1537, 0.3232, 0.9573], ["Y", 0.3008, 0.7113, 0.7438], ["O", 0.3587, 0.6754, 0.9608], ["O", 0.846, 0.6511, 0.9592], ["O", 0.2158, 0.3564, 0.6503], ["O", 0.7591, 0.7864, 0.7066], ["Y", 0.7956, 0.771, 0.931], ["Y", 0.5457, 0.6799, 0.8679], ["O", 0.5504, 0.2246, 0.708], ["O", 0.0746, 0.1612, 0.8931], ["O", 0.2586, 0.1743, 0.7075], ["O", 0.8422, 0.7962, 0.7622], ["Y", 0.6942, 0.6341, 0.6726], ["Sm", 0.844, 0.4476, 0.9382], ["O", 0.3356, 0.7756, 0.8166], ["O", 0.0848, 0.598, 0.7599], ["O", 0.6356, 0.3483, 0.9627]]}, "definitions": "The barrier for holes is the channel's valence edge less the insulator's, and that for electrons is the insulator's conduction edge less the channel's. By our own rule, the glass's valence edge passes over one filled level for every 20 anions, which in oxides usually puts it 0.2 to 0.7 eV under the highest, and with nitrogen can put it further. Its conduction edge passes over up to as many empty levels that are spread over fewer than ten atoms.", "run_times": ["r²SCAN and HSE06 on the channel's crystal in our DFT code (4 atoms): 11 s on 16 vCPUs (Intel Xeon).", "melt, quench and vibrations of the glass with PET-MAD, 6 runs (95 atoms): 977 to 1,296 s each on 4 vCPUs (AMD EPYC, Intel Xeon).", "r²SCAN relaxation of the glass in our DFT code, 6 runs (95 atoms): 99 to 874 s each on 16 vCPUs (AMD EPYC, Intel Xeon).", "levels of the glass in our DFT code, once with HSE06 and twice with dielectric-dependent PBE0, 6 runs (95 atoms): 330 to 660 s each on 16 vCPUs (Intel Xeon).", "melt and quench of the insulator on the channel with PET-MAD, 10 runs (277 atoms): 821 to 1,346 s each on 16 vCPUs (AMD EPYC).", "r²SCAN relaxation of the stack in our DFT code, 10 runs (367 atoms): 501 to 1,569 s each on 16 vCPUs (AMD EPYC, Intel Xeon)."]}